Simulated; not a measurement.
{"formula": "Sn", "space_group": "I4/mmm", "property": "electric field gradients and quadrupole couplings", "method": {"name": "r²SCAN", "program": "dft", "known_error": "In our tests on 74 crystals, 83 quadrupole couplings of various elements lay typically 10% from the measured ones, and within 25% four times in five, though small ones can be far off."}, "notes": ["The gradients are for atoms at rest. Vzz is the tensor's principal value of largest size.", "Spin–orbit coupling is left out, which can move the gradients at and beside Sn. In our tests it moved some heavy elements' by next to nothing, and Bi's in Bi₂Se₃ by over half.", "The remaining notes are on the crystal's structure and ground state.", "A real form can lie above another if it is made at high pressure or temperature. DFT can also misrank two forms, as r²SCAN puts rutile above anatase, and hcp Co above bcc.", "r²SCAN puts grey tin, the reference for Sn, about 0.1 eV per atom too far below white tin, the metal (against the real difference in Mehl et al., arXiv:2010.07168). So a metal's formation energy can be about 0.1 eV too high for each Sn atom, as our fit to measured intermetallics also finds, with a wide scatter. That changes its energy above the hull only where elemental Sn is a competing phase."], "caution": "Some of these results are doubtful; see the notes after them.", "values": {"sites": {"Sn": {"Vzz_1e21_V_per_m2": 1.38, "asymmetry": 0.0, "Vzz_axis": "along c (towards a neighbouring Sn)"}}}, "structure": {"cell": {"a": 4.056, "c": 3.31}, "sites": [["Sn", "2a", 0, 0, 0]], "relaxed_in": "r²SCAN", "starting_structure": "a calculated one from the Open Quantum Materials Database"}, "ground_state": {"method": "r²SCAN", "program": "dft", "energy_above_hull_meV_per_atom": 230, "magnetic_order": "none"}, "notes_on_the_results": {"notes": ["At Sn, a coarser mesh of k-points changes the gradient by 5%.", "By Löwdin's projections, Sn's p orbital along the axis of Vzz holds 0.75 electrons, and the two across it 0.77 each on average. These counts move charge from anions to cations, so they compare only between sites with like neighbours, and to about 0.03 electron. In our tests an imbalance of under 0.2 electron followed the gradient poorly.", "The remaining notes are on the crystal's structure and ground state.", "Another structure of this formula, a measured one (COD 9008568) in space group Fd-3m, lies 230 meV per atom below the crystal."]}, "run_times": {"this_property": ["r²SCAN single point with electric field gradients, 2 runs (1 atom): 9 s (25×25×25 k-mesh) and 20 s (34×34×34 k-mesh) on 4 vCPUs (Intel Xeon).", "r²SCAN single point (1 atom, 20×20×20 k-mesh): 12 s on 4 vCPUs (Intel Xeon).", "Together these used 2.7 vCPU-minutes."]}}